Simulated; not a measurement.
{"film": "amorphous In–Zn oxide (In:Zn = 1:1)", "defect": "an oxygen vacancy", "method": "Plane-wave PAW DFT in VASP 6.6.1, with the potentials In_d, Ga_d_GW, Zn, O and H, at 450 eV, in a periodic amorphous cell of about 72 metal atoms, made self-consistent at the one k-point (¼, ¼, ¼). Each run begins with a rough one in PBEsol, which in a charged cell gives a BRMIX warning, as it starts from neutral atoms. Every run is a single point at a structure that r²SCAN relaxed in our DFT code, in a cell that a learned potential had quenched. A defect's structure is a minimum from a search about one site. It needn't be the lowest there, nor its charge the stable one. The cell has one defect for about 100 O, and a uniform background cancels any charge. Its O are matched to the perfect film's by the least movement, which also names any vacant site, and a distance from the defect is from the nearest of that site and its H. r²SCAN and LAK are meta-GGAs, and HSE06 is a screened hybrid. A quadrupole coupling, as NMR sees it, is C_Q = eQV_zz/h, where V_zz is the largest principal value in size of the electric field gradient at the nucleus, with the atoms at rest and no spin. η is that tensor's asymmetry, from 0 to 1, and near 1 the sign of C_Q means little. Q is 2.85783 for ²H, −25.58 for ¹⁷O, 772 for ¹¹⁵In, 107 for ⁷¹Ga and 122 for ⁶⁷Zn, in mb (Pyykkö, Mol. Phys. 116, 1328, 2018), the last good to 8%. The cores are frozen, so their polarisation is left out. The atoms described are any H, any hydroxyl's O, the nearest metal to any H on metal and, where electrons are trapped, the nearby metal or pair of metals whose spheres gain most s electrons in r²SCAN. Beside an H, those must also match the metals that hold the electrons in our DFT code. If that leaves no O or no metal, the most changed one is added, which is that within 4 Å whose 1s level the defect moves most, up or down. In, Ga and Zn count as bonded to O within 2.65, 2.35 and 2.5 Å, and to H within 2.45, 2.2 and 2.25, and H to O within 1.3.", "film's_making": "The film is modelled by 7 cubic, periodic and stoichiometric cells of 162 atoms, with no surface and no hydrogen of their own. A learned potential cooled each from a melt, at 10 K/ps from 1,900 to 700 K, at no pressure. 5 more of this film's cells were dropped for beginning to crystallise. r²SCAN relaxed the cells to zero pressure, though a cube keeps a shear stress of about 1 GPa, and aged them: it put a vacancy (neutral, and +2) or a proton at each O, or a hydride beside each metal atom, relaxed, undid that and relaxed again, and kept any form that was over 0.04 eV lower with no O–O or metal–metal bond. A wider search can still find lower ones. A sputtered or ALD film isn't made so, and its structure may differ.", "known_errors": "Against PySCF's r²SCAN with all electrons in 11 small molecules, the gradients at In, Ga and Zn were on average 10 to 12% too small with the usual potentials, and 2 to 4% with semicore ones, which free the next s and p shells. With either they were about 4% too small at O, and 3% too large at H. In four cells of amorphous InGaZnO₄, semicore potentials raised In's by 10%, Ga's by 9% and Zn's by 4%. No value here is corrected for that. In five defects' cells with the usual potentials, a cutoff of 600 eV or four k-points moved an element's in r²SCAN by under 1% on average. No larger cell was tried, and no second code has repeated a film.", "lab_check": "Against seven measured couplings of Zn, Ga and O in crystalline oxides and hydroxides, r²SCAN's median miss was 20%, which misses our bar of 15%, LAK's 20% and HSE06's 18%. r²SCAN's were 20 to 26% too small at three Ga, 43% at the one Zn, and up to 17% too large at three O. With semicore potentials, which we tried afterwards, its median miss was 18%. We found none at In or H, or in a film.", "series": "Quadrupole couplings: oxygen vacancies in amorphous In–Zn oxide (In:Zn = 1:1)", "cell": {"name": "cell 2, site 75", "atoms_with_no_defect": "In36 Zn36 O90", "side_Å": 12.77, "film's_density_g/cm³": 6.32}, "charge": "+2", "metals_about_the_vacant_site_in_the_perfect_film": "In3Zn", "atoms_within_4_Å_of_the_defect_or_described_below,_by_their_numbers_in_this_cell,_xyz_in_Å": "the vacant site: 0.00 0.00 0.00; Zn 64: -0.53 1.20 -1.60; O 112: -1.94 0.00 -0.97; In 20: -2.09 -0.03 1.15; O 77: 1.44 1.66 -1.24; In 14: 1.16 -2.23 -0.49; In 7: 2.37 1.14 0.54; O 155: 2.46 -0.97 0.67; Zn 58: 1.02 -1.00 2.37; O 156: -1.13 1.78 1.80; O 104: 0.26 -2.57 1.37; O 158: 1.60 -1.14 -2.28; O 159: 1.68 0.91 2.51; O 90: -0.78 -2.74 -1.44; O 109: -0.94 -0.77 2.98; Zn 45: -0.86 3.12 0.60; O 91: -1.23 2.97 -1.27; Zn 55: -0.02 -1.56 -3.17; O 86: -0.03 1.21 -3.46; Zn 41: 1.94 0.84 -3.07; O 82: -2.95 -1.98 1.26", "nuclei": [{"nucleus": "¹⁷O of atom 77", "is": "the most changed O within 4 Å", "neighbours_(and_how_many_O_each_metal_has)": "Zn at 2.06 Å (4 O), Zn at 2.07 Å (5 O), In at 2.07 Å (5 O), In at 2.19 Å (5 O)", "from_the_defect_Å": 2.52, "in_the_perfect_film": "Zn at 1.98 Å (5 O), Zn at 2.05 Å (4 O), In at 2.08 Å (6 O), In at 2.11 Å (5 O)", "moved_from_there_Å": 0.43, "in_the_perfect_film_in_r²SCAN": {"C_Q_MHz": 2.34, "η": 0.78}, "C_Q_MHz": {"r²SCAN": 2.28, "LAK": 2.15, "HSE06": 2.4}, "η": {"r²SCAN": 0.75, "LAK": 0.87, "HSE06": 0.7}}, {"nucleus": "⁶⁷Zn of atom 45", "is": "the most changed metal within 4 Å", "neighbours": "O at 1.82, 1.85 and 1.91 Å; nearest metal Zn at 2.94 Å", "from_the_defect_Å": 3.29, "in_the_perfect_film": "O at 1.88, 1.90, 1.93 and 2.30 Å; nearest metal In at 3.01 Å", "moved_from_there_Å": 0.46, "in_the_perfect_film_in_r²SCAN": {"C_Q_MHz": 29.8, "η": 0.72}, "C_Q_MHz": {"r²SCAN": 54.9, "LAK": 55.6, "HSE06": 56.1}, "η": {"r²SCAN": 0.48, "LAK": 0.46, "HSE06": 0.53}}], "other_atoms_within_4_Å": {"columns": "the atom (and its neighbours), its distance from the defect in Å, C_Q in MHz in the perfect film in r²SCAN, the same here in r²SCAN, LAK and HSE06, and η here in r²SCAN", "rows": ["Zn 64 (4 O) 2.07 23.7 19.4 19.8 19.9 0.56", "O 112 (In2Zn, was In3Zn) 2.17 3.38 5.51 5.14 5.78 0.58", "In 20 (5 O, was 6 O) 2.38 -205 -123 -123 -130 0.65", "In 14 (5 O, was 6 O) 2.57 -138 -153 -152 -163 0.97", "In 7 (5 O, was 6 O) 2.69 -250 -169 -166 -179 0.94", "O 155 (In3Zn) 2.73 2.61 2.89 2.71 3.08 0.67", "Zn 58 (5 O) 2.77 -14.7 -15.2 -15.5 -15.6 0.70", "O 156 (InZn2, was InZn3) 2.77 -1.67 3.31 3.12 3.44 0.40", "O 104 (In2Zn2) 2.92 1.47 -1.67 -1.57 -1.84 0.85", "O 158 (InZn3) 3.01 4.33 4.03 3.80 4.20 0.21", "O 159 (In2Zn2) 3.15 -1.81 -1.91 -1.77 -2.08 0.67", "O 90 (In3Zn) 3.19 -2.61 -2.64 -2.51 -2.79 0.38", "O 109 (In3Zn) 3.22 1.79 -2.13 -2.03 -2.27 0.76", "O 91 (InZn3) 3.46 -1.13 -1.59 -1.49 -1.69 0.38", "Zn 55 (4 O) 3.53 30.6 33.4 33.9 34.0 0.89", "O 86 (Zn4) 3.67 1.88 -2.33 -2.21 2.39 0.98", "Zn 41 (5 O) 3.73 14.0 20.2 20.8 20.3 0.30", "O 82 (In4) 3.77 1.70 1.97 1.84 2.10 0.64"]}, "run_times": ["r²SCAN ground state, with core levels and field gradients, in VASP, 2 runs (161 to 162 atoms): 643 to 1,083 s each on 16 vCPUs (AMD EPYC, Intel Xeon).", "LAK ground state, with core levels and field gradients, in VASP (161 atoms): 548 s on 16 vCPUs (Intel Xeon).", "HSE06 ground state, with core levels and field gradients, in VASP (161 atoms): 2,143 s on 16 vCPUs (Intel Xeon)."]}